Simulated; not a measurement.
{"formula": "ZrIr", "space_group": "Pm-3m", "property": "orbital make-up of the electronic states", "method": {"name": "r²SCAN, with Löwdin's projections of the states", "program": "our DFT code", "known_error": "In our tests on 61 crystals, our DFT code and VASP agreed within 0.05 eV on a centre and 1 point on a share nine times in ten, but another choice of orbitals often changes a share by 10 to 60% of itself, and typically moves a centre by 0.1 eV, or by 0.3 for an early metal's d and 0.7 for a metal's p."}, "notes": ["Our DFT code projects the states on free atoms' orbitals, made orthogonal by Löwdin's method, and our own script averages over energy, so counts and shares are approximate.", "A shell's centre is the mean energy of the middle 80% of its filled states, over all its element's atoms, and its marks are the means around their 10% and 90% points. Its count includes its share of the bonds, so a formally empty shell has one too.", "Energies are from the Fermi level, and states are counted down to −12 eV, or −17 for Zr 4d. A shell may have gaps between its marks, so its centre is a mean and needn't be a level. Weight in a distant band can pull a mark far out, and the centre too.", "Densities of states are of both spins, and are converged to about 5%, except beside narrow peaks and in dips. Those at the Fermi level are averaged over about 0.1 eV, so beside a steep edge they take in its tail.", "The rest of the states lies in shells that aren't named, such as most elements' outer s, or in no orbital, as between the atoms. Most metals' empty p shells aren't projected on, so their neighbours' counts and shares take in part of that weight.", "These states are calculated without spin–orbit coupling, which would split Ir 5d.", "The remaining notes are on the crystal's structure and ground state.", "A real form can lie above another if it is made at high pressure or temperature. DFT can also misrank two forms, as r²SCAN puts rutile above anatase, and hcp Co above bcc."], "values": {"filled_shells": {"Zr 4d": {"electrons_per_atom": 3.0, "centre_eV": -3.55, "lower_mark_eV": -5.6, "upper_mark_eV": -0.8}, "Ir 5d": {"electrons_per_atom": 8.0, "centre_eV": -3.49, "lower_mark_eV": -5.0, "upper_mark_eV": -1.5}}, "states_at_the_fermi_level_per_eV_per_atom": 0.86, "mean_states_per_eV_per_atom_in_ranges_from_the_fermi_level": {"−1.5 to 0 eV": 0.44, "−0.3 to 0 eV": 0.95, "0 to 0.3 eV": 0.97, "0 to 1.5 eV": 1.2}, "shares_at_the_fermi_level_percent": {"Ir 5d": 45, "Zr 4d": 41, "the rest": 14}, "states_at_the_fermi_level_per_eV_per_atom_of_its_element": {"Zr 4d": 0.71, "Ir 5d": 0.78}}, "structure": {"cell": {"a": 3.293}, "sites": [["Zr", "1a", 0, 0, 0], ["Ir", "1b", 0.5, 0.5, 0.5]], "relaxed_in": "r²SCAN", "starting_structure": "a calculated one from the Materials Project"}, "ground_state": {"method": "r²SCAN", "program": "our DFT code", "energy_above_hull_meV_per_atom": 129, "magnetic_order": "none"}, "notes_on_the_results": {"notes": ["Within 1.5 eV of the Fermi level the density of states, per eV and atom and averaged over about 0.1 eV, is highest (1.61) at the upper end of that range. Within 1.5 eV of the Fermi level it is lowest (0.19) at −0.80 eV.", "The remaining notes are on the crystal's structure and ground state.", "The crystal lies 129 meV per atom above another structure of this formula, one from the Materials Project in space group Cmcm."]}, "run_times": {"this_property": ["Our DFT code, r²SCAN single point with density of states (2 atoms, 11×11×11 k-mesh, 20×20×20 k-mesh for the density of states): 5 s on 4 vCPUs (AMD EPYC)."]}}